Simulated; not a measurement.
{"series": "Capture at the (+3/+2) level of Cl_C in 4H-SiC, alone and with a neighbouring defect", "what_changes": "the neighbour", "about": "These values are gathered from the members' own records, and the series may have further members that aren't given here. A pair of members is compared in the methods that have both. The methods disagree on it if two put it in opposite orders, each by more than any stated margin, and it's otherwise too close to tell if one is within that margin. Signs are counted likewise. A percentage is null where the mean size is within the margin. Agreement between methods doesn't show that they're right.", "quantities": [{"quantity": "the level above the valence band, in eV", "methods_and_checks": ["DFT, in supercells of 120 to 224 sites, with the screened hybrid HSE06, r²SCAN with 1/ε∞ of exact exchange (DD-r²SCAN), the middle-range hybrid HISS and plain r²SCAN. Each has its own band edges and its own curves, along the line between the two charges' minima. A small v is a vacancy. HSE06's levels passed their lab check, missing 55 measured ones, mostly in Si, Ge and GaN, by 0.13 eV on average (10% of the gap), while HISS's and r²SCAN's failed it. HSE06's differences within a host missed by 0.14 eV, nearly their own mean size, its only three in oxides were about 0.4 eV too shallow, and no gate oxide or silicon nitride was checked."], "members": [{"member": "Cl_C", "note": "It lies on the hexagonal site of C. Its own record has further notes.", "DD-r²SCAN": 1.87, "HISS": 2.15, "r²SCAN": 1.31}, {"member": "Cl_C–v_C", "note": "It lies on the quasi-cubic site of C and the quasi-cubic site of C. Its own record has further notes.", "r²SCAN": 0.55}, {"member": "C_Si–Cl_C", "note": "It lies on the hexagonal site of C and the quasi-cubic site of Si. Its own record has further notes.", "DD-r²SCAN": 1.0, "HISS": 1.14, "r²SCAN": 0.55}, {"member": "Cl_C–N_C", "note": "It lies on the hexagonal site of C and the hexagonal site of C. Its own record has further notes.", "DD-r²SCAN": 1.56, "HISS": 1.62, "r²SCAN": 1.06}, {"member": "Cl_C–O_i", "note": "It lies on the quasi-cubic site of C. +2 is never the stable charge. Its own record has further notes. At the charge +3 the two parts aren't bonded to each other, but lie on opposite sides of one Si. At the charge +2 the two parts aren't bonded to each other, but lie on opposite sides of one Si.", "DD-r²SCAN": 2.08, "HISS": 2.35, "r²SCAN": 1.51}, {"member": "Cl_C–Si_C", "note": "It lies on the quasi-cubic site of C and the quasi-cubic site of C. Its own record has further notes.", "DD-r²SCAN": 2.0, "HISS": 2.27, "r²SCAN": 1.42}, {"member": "Cl_C–P_C", "note": "It lies on the hexagonal site of C and the quasi-cubic site of C. Its own record has further notes.", "DD-r²SCAN": 1.91, "HISS": 2.13, "r²SCAN": 1.3}, {"member": "Cl_C–P_Si", "note": "It lies on the hexagonal site of Si and the quasi-cubic site of C. Its own record has further notes.", "DD-r²SCAN": 0.98, "r²SCAN": 0.45}, {"member": "Cl_C–Ti_Si", "note": "It lies on the quasi-cubic site of C and the quasi-cubic site of Si.", "DD-r²SCAN": 1.71, "HISS": 1.65, "r²SCAN": 1.31}, {"member": "Cl_C–V_Si", "note": "It lies on the quasi-cubic site of C and the quasi-cubic site of Si.", "DD-r²SCAN": 0.7, "HISS": 0.64, "r²SCAN": 0.41}, {"member": "As_Si–Cl_C", "note": "It lies on the hexagonal site of Si and the quasi-cubic site of C. Its own record has further notes.", "HISS": 1.19, "r²SCAN": 0.5}]}, {"quantity": "the mean of the two charges' relaxation energies, in eV", "methods_and_checks": ["DFT, in supercells of 120 to 224 sites, with the screened hybrid HSE06, r²SCAN with 1/ε∞ of exact exchange (DD-r²SCAN), the middle-range hybrid HISS and plain r²SCAN. Each has its own band edges and its own curves, along the line between the two charges' minima. A small v is a vacancy. These missed their lab check: 20 in HSE06, mostly in GaN, were too large by 0.17 eV on average (53% of their mean), as an offset and not a factor, though changes within a host were good to 28%."], "members": [{"member": "Cl_C", "note": "It lies on the hexagonal site of C. Its own record has further notes.", "HISS": 0.59, "r²SCAN": 0.48}, {"member": "Cl_C–v_C", "note": "It lies on the quasi-cubic site of C and the quasi-cubic site of C. Its own record has further notes.", "DD-r²SCAN": 0.61, "HISS": 0.66, "r²SCAN": 0.56}, {"member": "C_Si–Cl_C", "note": "It lies on the hexagonal site of C and the quasi-cubic site of Si. Its own record has further notes.", "DD-r²SCAN": 0.39, "HISS": 0.42}, {"member": "Cl_C–N_C", "note": "It lies on the hexagonal site of C and the hexagonal site of C. Its own record has further notes.", "HISS": 1.13, "r²SCAN": 0.88}, {"member": "Cl_C–O_i", "note": "It lies on the quasi-cubic site of C. +2 is never the stable charge. Its own record has further notes. At the charge +3 the two parts aren't bonded to each other, but lie on opposite sides of one Si. At the charge +2 the two parts aren't bonded to each other, but lie on opposite sides of one Si.", "DD-r²SCAN": 0.55, "r²SCAN": 0.44}, {"member": "Cl_C–Si_C", "note": "It lies on the quasi-cubic site of C and the quasi-cubic site of C. Its own record has further notes.", "DD-r²SCAN": 0.52, "HISS": 0.54, "r²SCAN": 0.41}, {"member": "Cl_C–P_C", "note": "It lies on the hexagonal site of C and the quasi-cubic site of C. Its own record has further notes.", "HISS": 0.4, "r²SCAN": 0.29}, {"member": "Cl_C–P_Si", "note": "It lies on the hexagonal site of Si and the quasi-cubic site of C. Its own record has further notes.", "DD-r²SCAN": 0.55, "r²SCAN": 0.51}, {"member": "Cl_C–Ti_Si", "note": "It lies on the quasi-cubic site of C and the quasi-cubic site of Si.", "DD-r²SCAN": 0.5, "r²SCAN": 0.41}, {"member": "Cl_C–V_Si", "note": "It lies on the quasi-cubic site of C and the quasi-cubic site of Si.", "DD-r²SCAN": 0.49, "HISS": 0.54, "r²SCAN": 0.44}, {"member": "As_Si–Cl_C", "note": "It lies on the hexagonal site of Si and the quasi-cubic site of C. Its own record has further notes.", "DD-r²SCAN": 0.55, "r²SCAN": 0.51}]}, {"quantity": "the classical barrier to capturing an electron, in eV, where the level is in the gap and the curves give one under 2.5", "methods_and_checks": ["DFT, in supercells of 120 to 224 sites, with the screened hybrid HSE06, r²SCAN with 1/ε∞ of exact exchange (DD-r²SCAN), the middle-range hybrid HISS and plain r²SCAN. Each has its own band edges and its own curves, along the line between the two charges' minima. A small v is a vacancy. These missed their lab check: half of 16 in HSE06 were 0.12 to 2.3 eV where the measured activation energy is under 0.09, so a high one doesn't show that the real capture is slow."], "members": [{"member": "Cl_C", "note": "It lies on the hexagonal site of C. Its own record has further notes. HSE06's is not found, as the level stops moving. In HSE06 the carrier moves to other atoms on the way to the conduction band, and the curves follow it."}, {"member": "Cl_C–v_C", "note": "It lies on the quasi-cubic site of C and the quasi-cubic site of C. Its own record has further notes. HSE06's, DD-r²SCAN's, HISS's and r²SCAN's rest on an extended curve."}, {"member": "C_Si–Cl_C", "note": "It lies on the hexagonal site of C and the quasi-cubic site of Si. Its own record has further notes. HSE06's is over 2.5."}, {"member": "Cl_C–N_C", "note": "It lies on the hexagonal site of C and the hexagonal site of C. Its own record has further notes. HSE06's is not found, as the level stops moving."}, {"member": "Cl_C–O_i", "note": "It lies on the quasi-cubic site of C. +2 is never the stable charge. Its own record has further notes. At the charge +3 the two parts aren't bonded to each other, but lie on opposite sides of one Si. At the charge +2 the two parts aren't bonded to each other, but lie on opposite sides of one Si. HSE06's is not found, as the level stops moving. In HSE06 the carrier moves to other atoms on the way to the conduction band, and the curves follow it."}, {"member": "Cl_C–Si_C", "note": "It lies on the quasi-cubic site of C and the quasi-cubic site of C. Its own record has further notes. HSE06's is not found, as the level stops moving. In HSE06 the carrier moves to other atoms on the way to the conduction band, and the curves follow it."}, {"member": "Cl_C–P_C", "note": "It lies on the hexagonal site of C and the quasi-cubic site of C. Its own record has further notes. HSE06's is not found, as the level stops moving."}, {"member": "Cl_C–P_Si", "note": "It lies on the hexagonal site of Si and the quasi-cubic site of C. Its own record has further notes. HSE06's is not found, as too few points count."}, {"member": "Cl_C–Ti_Si", "note": "It lies on the quasi-cubic site of C and the quasi-cubic site of Si. HSE06's, DD-r²SCAN's, HISS's and r²SCAN's rest on an extended curve."}, {"member": "Cl_C–V_Si", "note": "It lies on the quasi-cubic site of C and the quasi-cubic site of Si. HSE06's is over 2.5."}, {"member": "As_Si–Cl_C", "note": "It lies on the hexagonal site of Si and the quasi-cubic site of C. Its own record has further notes. HSE06's is not found, as the level stops moving."}]}, {"quantity": "the classical barrier to capturing a hole, in eV, where the level is in the gap and the curves give one under 2.5", "methods_and_checks": ["DFT, in supercells of 120 to 224 sites, with the screened hybrid HSE06, r²SCAN with 1/ε∞ of exact exchange (DD-r²SCAN), the middle-range hybrid HISS and plain r²SCAN. Each has its own band edges and its own curves, along the line between the two charges' minima. A small v is a vacancy. These missed their lab check: half of 16 in HSE06 were 0.12 to 2.3 eV where the measured activation energy is under 0.09, so a high one doesn't show that the real capture is slow."], "members": [{"member": "Cl_C", "note": "It lies on the hexagonal site of C. Its own record has further notes."}, {"member": "Cl_C–v_C", "note": "It lies on the quasi-cubic site of C and the quasi-cubic site of C. Its own record has further notes.", "r²SCAN": 0.0}, {"member": "C_Si–Cl_C", "note": "It lies on the hexagonal site of C and the quasi-cubic site of Si. Its own record has further notes.", "r²SCAN": 0.02}, {"member": "Cl_C–N_C", "note": "It lies on the hexagonal site of C and the hexagonal site of C. Its own record has further notes.", "DD-r²SCAN": 0.02, "HISS": 0.02, "r²SCAN": 0.01}, {"member": "Cl_C–O_i", "note": "It lies on the quasi-cubic site of C. +2 is never the stable charge. Its own record has further notes. At the charge +3 the two parts aren't bonded to each other, but lie on opposite sides of one Si. At the charge +2 the two parts aren't bonded to each other, but lie on opposite sides of one Si. HSE06's, DD-r²SCAN's and HISS's rest on an extended curve."}, {"member": "Cl_C–Si_C", "note": "It lies on the quasi-cubic site of C and the quasi-cubic site of C. Its own record has further notes. DD-r²SCAN's and HISS's rest on an extended curve."}, {"member": "Cl_C–P_C", "note": "It lies on the hexagonal site of C and the quasi-cubic site of C. Its own record has further notes."}, {"member": "Cl_C–P_Si", "note": "It lies on the hexagonal site of Si and the quasi-cubic site of C. Its own record has further notes.", "DD-r²SCAN": 0.08, "r²SCAN": 0.0}, {"member": "Cl_C–Ti_Si", "note": "It lies on the quasi-cubic site of C and the quasi-cubic site of Si."}, {"member": "Cl_C–V_Si", "note": "It lies on the quasi-cubic site of C and the quasi-cubic site of Si. HSE06's and HISS's rest on an extended curve.", "DD-r²SCAN": 0.03, "HISS": 0.01, "r²SCAN": 0.0}, {"member": "As_Si–Cl_C", "note": "It lies on the hexagonal site of Si and the quasi-cubic site of C. Its own record has further notes.", "r²SCAN": 0.0}]}]}